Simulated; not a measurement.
{"material": "amorphous TiO₂", "defect": "Pb in place of Ti", "method": "These results are calculated by density functional theory, in the hybrid HSE06 unless a key names another functional. The film is modelled by 6 periodic cells, with no surface, which were chosen from 8 for a low energy and a wide gap. First the learned potential PET-MAD-S 1.6 quenched them from the melt at about 50 K/ps, with springs to keep hot anions from pairing. r²SCAN then aged each by keeping whichever of over 100 local disturbances lowered it, and r²SCAN+rVV10 relaxed it to zero stress. Plain r²SCAN then relaxed its atoms once more. Each site is a random Ti atom of a cell. The film only relaxes about the defect, and isn't melted or annealed with it, so an impurity that was there during growth may be bonded otherwise. Our plane-wave PAW DFT code relaxed each charge at fixed volume and spin, first in r²SCAN (500 eV) from distorted starts and from the neighbouring charges' structures, and then in HSE06 (450 eV) from the best of those, at Γ. Spin–orbit coupling and zero-point motion are left out. Charged cells have Kumagai and Oba's correction, and vertical levels that of Gake et al., both in our own code, with the film's dielectric constants from perturbation theory in r²SCAN, at Γ in one to three of its cells.", "known_error": "In our tests, mostly on vacancies, H and main-group guests in oxides and nitrides, a site's thermodynamic level in HSE06 moved by 0.05 eV in VASP at the same structures (root mean square), by 0.2 in a cell four times as large, and by 0.2 with 60% more starts, which moved a mean of six sites by 0.1. Most hardly moved, and a few by 1 eV or more. Those starts moved HSE06's vertical levels by 0.4 eV, and formation energies in both HSE06 and r²SCAN by 0.2, apart from two sites in Si₃N₄. Where we compared them, HSE06's gaps of such cells lay from about 1.5 eV under measured ones (SiO₂ and AlN) to about 1 over (Nb₂O₅), so whether a level near an edge is in a real film's gap isn't settled.", "check_against_measurements": "In HSE06, eleven vertical levels in amorphous oxides were 0.9 eV from measured absorption, photoemission and detrapping energies (root mean square), which misses our bar of 0.6, though an absorption also has the attraction that these leave out. The error in a change was 1.2 eV, against 2.1 for predicting none. HSE06's thermodynamic levels in two silicate glasses failed against redox potentials in melts: under 80% of pairs were in order, and changes were worse than predicting none. A melt compensates each charge and these cells don't, and the errors follow the defect's charge, by about 1 eV for each unit.", "definitions": "A level is the Fermi level at which two relaxed charges are equal in energy, whatever barrier lies between them. A vertical level keeps the atoms of its first charge, and has no attraction between electron and hole. Each method's edges are its own highest filled and lowest empty levels of the same cell with nothing added. They can be tail states, and they and the film's own traps can lie on the miscoordinated atoms that a fast quench leaves. U is the level at which a charge gains an electron less that at which it loses one. It is given only at sites where every carrier is on or beside the defect, and the spin on the Pb changes in both steps with no bond between anions made or broken, so its mean needn't be the difference of the mean levels. A carrier counts as spread if under about half of it lies in a sphere of 15 atoms' volume. So small a cell can't hold a shallow, hydrogen-like state. A state with no unpaired electron is spin-restricted. Each method has its own state of each charge, which is the lowest that it found, except that one with a spread carrier has to be 0.7 eV lower to count, and one with a carrier trapped elsewhere 0.5 eV. Charges that weren't tried can be lower, as the film itself can trap further carriers. A bond is any contact within 0.45 Å of the covalent radii's sum that no third atom bridges at over 80°. Formation energies have the Fermi level at the method's own valence edge, and exchange atoms with fcc Pb and ω-Ti. They leave out what the glass itself gained, where undoing the defect shows a gain. If the Pb held all the change, its formal valence would be the charge plus 4.", "charges_tried": ["+1", "0", "−1", "−2"], "sites": 6, "levels": [{"charges": "+1/0", "above_valence_edge_in_hse06_ev": {"mean": 1.06, "standard_deviation": 0.31, "sites": 6}, "below_conduction_edge_in_hse06_ev": {"mean": 3.18, "standard_deviation": 0.32, "sites": 6}, "above_valence_edge_by_site_in_hse06_ev": [0.94, 0.67, 1.28, 1.28, 0.79, 1.43], "above_valence_edge_where_all_carriers_are_on_or_beside_the_defect_in_hse06_ev": {"mean": 0.99, "standard_deviation": 0.28, "sites": 5}, "above_valence_edge_in_r2scan_ev": {"mean": 0.47, "standard_deviation": 0.34, "sites": 6}, "notes_on_hse06": ["At 3 of the 6 sites the spin changes on the atoms beside the Pb, and hardly on the Pb itself.", "At 1 of the 6 sites a carrier lies mainly on the film's atoms beyond the defect's first neighbours at charge +1, in a trap that the film has anyway or that the defect made."]}, {"charges": "0/−1", "above_valence_edge_in_hse06_ev": {"mean": 2.82, "standard_deviation": 0.2, "sites": 6}, "below_conduction_edge_in_hse06_ev": {"mean": 1.42, "standard_deviation": 0.18, "sites": 6}, "above_valence_edge_by_site_in_hse06_ev": [2.96, 3.1, 2.64, 2.77, 2.88, 2.58], "above_valence_edge_in_r2scan_ev": {"mean": 1.95, "standard_deviation": 0.22, "sites": 6}}, {"charges": "−1/−2", "above_valence_edge_in_hse06_ev": {"mean": 1.58, "standard_deviation": 0.34, "sites": 6}, "below_conduction_edge_in_hse06_ev": {"mean": 2.66, "standard_deviation": 0.36, "sites": 6}, "above_valence_edge_by_site_in_hse06_ev": [1.88, 0.99, 1.52, 1.48, 1.68, 1.93], "above_valence_edge_in_r2scan_ev": {"mean": 0.92, "standard_deviation": 0.42, "sites": 6}}, {"charges": "0/−2", "above_valence_edge_in_hse06_ev": {"mean": 2.2, "standard_deviation": 0.14, "sites": 6}, "below_conduction_edge_in_hse06_ev": {"mean": 2.04, "standard_deviation": 0.16, "sites": 6}, "above_valence_edge_by_site_in_hse06_ev": [2.42, 2.05, 2.08, 2.12, 2.28, 2.25], "above_valence_edge_in_r2scan_ev": {"mean": 1.43, "standard_deviation": 0.18, "sites": 6}}], "vertical_levels": [{"from_charge": "+1", "to_charge": "0", "above_valence_edge_in_hse06_ev": {"mean": 2.23, "standard_deviation": 0.09, "sites": 5}, "below_conduction_edge_in_hse06_ev": {"mean": 2.02, "standard_deviation": 0.07, "sites": 5}, "above_valence_edge_by_site_in_hse06_ev": [2.29, 2.23, 2.31, 2.23, 2.08, null], "notes_on_hse06": ["At 1 of the 6 sites there is no value, as a carrier lay away from the defect, the orbital nearest the gap wasn't the defect's, the changed state wasn't found on it, or a calculation failed. The mean leaves such sites out."]}, {"from_charge": "0", "to_charge": "+1", "above_valence_edge_in_hse06_ev": {"mean": 0.53, "sites": 1}, "below_conduction_edge_in_hse06_ev": {"mean": 3.71, "sites": 1}, "above_valence_edge_by_site_in_hse06_ev": [null, null, null, 0.53, null, null], "notes_on_hse06": ["At 5 of the 6 sites there is no value, as a carrier lay away from the defect, the orbital nearest the gap wasn't the defect's, the changed state wasn't found on it, or a calculation failed. The mean leaves such sites out."]}, {"from_charge": "0", "to_charge": "−1", "above_valence_edge_in_hse06_ev": {"mean": 3.98, "standard_deviation": 0.17, "sites": 5}, "below_conduction_edge_in_hse06_ev": {"mean": 0.26, "standard_deviation": 0.15, "sites": 5}, "above_valence_edge_by_site_in_hse06_ev": [4.01, 4.14, 3.89, null, 4.12, 3.74], "notes_on_hse06": ["At 1 of the 6 sites there is no value, as a carrier lay away from the defect, the orbital nearest the gap wasn't the defect's, the changed state wasn't found on it, or a calculation failed. The mean leaves such sites out."]}, {"from_charge": "−1", "to_charge": "0", "above_valence_edge_in_hse06_ev": {"mean": 1.41, "standard_deviation": 0.38, "sites": 6}, "below_conduction_edge_in_hse06_ev": {"mean": 2.83, "standard_deviation": 0.38, "sites": 6}, "above_valence_edge_by_site_in_hse06_ev": [1.68, 1.9, 0.94, 1.0, 1.53, 1.39]}, {"from_charge": "−1", "to_charge": "−2", "above_valence_edge_in_hse06_ev": {"mean": 3.06, "standard_deviation": 0.41, "sites": 6}, "below_conduction_edge_in_hse06_ev": {"mean": 1.18, "standard_deviation": 0.41, "sites": 6}, "above_valence_edge_by_site_in_hse06_ev": [3.23, 3.59, 2.58, 2.55, 3.29, 3.14]}, {"from_charge": "−2", "to_charge": "−1", "above_valence_edge_in_hse06_ev": {"mean": 0.65, "standard_deviation": 0.1, "sites": 5}, "below_conduction_edge_in_hse06_ev": {"mean": 3.59, "standard_deviation": 0.1, "sites": 5}, "above_valence_edge_by_site_in_hse06_ev": [0.72, null, 0.68, 0.62, 0.48, 0.73], "notes_on_hse06": ["At 1 of the 6 sites there is no value, as a carrier lay away from the defect, the orbital nearest the gap wasn't the defect's, the changed state wasn't found on it, or a calculation failed. The mean leaves such sites out."]}], "u_by_charge_in_hse06_ev": {"−1": {"mean": -1.23, "standard_deviation": 0.53, "sites": 5}}, "states_in_hse06": [{"charge": "+1", "sites_by_where_its_carriers_lie": {"on or beside the defect": 5, "some trapped elsewhere in the film": 1}, "sites_where_it_is_the_lowest_of_the_charges_tried_somewhere_in_the_gap": 6, "sites_by_unpaired_electrons": {"1": 6}, "sites_by_element_with_most_spin": {"O": 4, "Pb": 2}, "sites_with_a_new_bond_between_anions": {"O–O": 2}, "the_guests_spin_and_bonds_are_of": "the 5 of these sites with no carrier elsewhere", "spin_on_the_added_Pb_where_the_state_has_unpaired_electrons": {"mean": 0.11, "standard_deviation": 0.15, "sites": 5}, "bonds_of_the_added_Pb": {"O": {"mean_number": 5.6, "mean_length_angstrom": 2.21}}, "formation_energy_in_r2scan_ev": {"mean": 7.22, "standard_deviation": 0.68, "sites": 6}}, {"charge": "0", "sites_where_it_is_the_lowest_of_the_charges_tried_somewhere_in_the_gap": 6, "sites_by_unpaired_electrons": {"0": 6}, "sites_with_a_new_bond_between_anions": {"O–O": 1}, "bonds_of_the_added_Pb": {"O": {"mean_number": 5.3, "mean_length_angstrom": 2.16}}, "formation_energy_in_r2scan_ev": {"mean": 7.7, "standard_deviation": 0.4, "sites": 6}}, {"charge": "−1", "sites_by_where_its_carriers_lie": {"on or beside the defect": 6}, "sites_where_it_is_the_lowest_of_the_charges_tried_somewhere_in_the_gap": 0, "sites_by_unpaired_electrons": {"1": 6}, "sites_by_element_with_most_spin": {"Pb": 6}, "spin_on_the_added_Pb_where_the_state_has_unpaired_electrons": {"mean": 0.3, "standard_deviation": 0.01, "sites": 6}, "bonds_of_the_added_Pb": {"O": {"mean_number": 5.2, "mean_length_angstrom": 2.25}}, "formation_energy_in_r2scan_ev": {"mean": 9.64, "standard_deviation": 0.51, "sites": 6}}, {"charge": "−2", "sites_by_where_its_carriers_lie": {"on or beside the defect": 6}, "sites_where_it_is_the_lowest_of_the_charges_tried_somewhere_in_the_gap": 6, "sites_by_unpaired_electrons": {"0": 6}, "bonds_of_the_added_Pb": {"O": {"mean_number": 3.7, "mean_length_angstrom": 2.38}}, "formation_energy_in_r2scan_ev": {"mean": 10.56, "standard_deviation": 0.55, "sites": 6}}], "film": {"cells": 6, "atoms_in_a_cell": {"O": 72, "Ti": 36}, "atoms_of_all_its_cells_by_number_of_bonds_in_r2scan": {"O": {"2": 92, "3": 292, "4": 48}, "Ti": {"4": 3, "5": 57, "6": 137, "7": 19}}, "density_in_r2scan_rvv10_g_per_cm3": 3.85, "static_dielectric_constant_in_r2scan": 33.0, "electronic_dielectric_constant_in_r2scan": 5.6, "gap_in_hse06_ev": 4.24, "gap_in_r2scan_ev": 2.98, "cells_found_to_trap_one_hole_stably_with_nothing_added_in_hse06": "6 of 6", "level_of_that_hole_above_valence_edge_in_hse06_ev": {"mean": 1.12, "standard_deviation": 0.08, "sites": 6}, "cells_found_to_trap_one_electron_stably_with_nothing_added_in_hse06": "6 of 6", "level_of_that_electron_above_valence_edge_in_hse06_ev": {"mean": 3.54, "standard_deviation": 0.08, "sites": 6}}, "run_times": ["a batch of r²SCAN relaxations in our DFT code, 140 runs (108 atoms): 12 to 525 s each on 16 vCPUs (AMD EPYC, Intel Xeon).", "a batch of HSE06 relaxations in our DFT code, 49 runs (108 atoms): 41 to 1,381 s each on 16 vCPUs (AMD EPYC, Intel Xeon).", "a batch of HSE06 single points in our DFT code, 6 runs (108 atoms): 195 to 302 s each on 16 vCPUs (AMD EPYC)."]}